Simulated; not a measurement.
{"material": "Pnma SrHfO₃(010) on Im-3m Fe(100)", "what": "A dielectric film's permittivity, and the inverse capacitance of its ideal interface, calculated in r²SCAN+rVV10", "check_against_measurements": "The interface capacitance from this method failed its check against measurements, so it is only an ideal, abrupt interface's and shouldn't be taken for a real device's. On six measured capacitors it did worse than guessing, being about 60 m²/F too low for two of amorphous Al₂O₃, for which sapphire stood in, and from 7 too low to 9 too high for the others. The permittivities were far better than guessing, but also missed the bars that were set beforehand: the static one through a few crystals with soft modes, and the electronic one narrowly.", "cell": {"method": "Both lattices are from r²SCAN+rVV10 in VASP, and the electrode is strained to fit the film. This is the pair's smallest fit, whose faces needn't be those that would grow. The learned potential PET-MAD, with D3's dispersion, relaxed 32 placings and chose the endings and how the two lie. The potential has no spin, so it held the electrode rigid, with stand-ins for any Fe or Co. r²SCAN+rVV10 in our DFT code then relaxed the stack to 0.01 eV/Å, within any symmetry that it nearly had, and with the electrode's last 3 Å held where that potential left it. In DFT the electrode started as a ferromagnet. It wasn't searched for unstable modes, and nothing tests whether the two would react.", "film": {"bulk_lattice_lengths_A": [5.779, 8.146, 5.761], "atoms": 70, "thickness_between_outer_atoms_A": 26.5, "plane_at_the_interface_before_relaxing": "2 Hf and 2 O"}, "electrode": {"bulk_lattice_lengths_A": [2.855, 2.855, 2.855], "atoms": 28, "thickness_between_outer_atoms_A": 8.5, "plane_at_the_interface_before_relaxing": "4 Fe", "strain_in_the_plane": "+1.2% and +0.9%"}, "shortest_distance_across": "1.96 Å, from the electrode's Fe to the film's O"}, "definitions": "The permittivity is along the film's normal. For a film of thickness t, 1/C per area is t/(ε ε₀) plus this one interface's inverse capacitance, and a capacitor's other interface adds its own. t counts from where the film would begin if all its atoms had the density of its middle, and each Å by which that plane is moved into the film adds 11.29/ε m²/F. A negative value only means that the film acts thinner than t. The added oxide thickness is the same quantity in Å of SiO₂. The electrode's imperfect screening is included. A small part of that, the Fermi level's rise within its bands, was worked out from its levels outside the program. Here t counts from 0.72 Å above the electrode's highest atom. Our DFT code's own output counts t from the input's dielectric_boundary, midway between the two sides, and lacks that small part, so it prints another value.", "with_relaxed_ions": {"method": "r²SCAN+rVV10, on 5×5 k-points with 0.15 eV of Gaussian smearing. A charged sheet over the film draws in 3×10¹² holes per cm², and the values come from a straight line through the potential's change in the film. The ions relax in its field, at 0 K, with the film free along its normal and in shear but clamped in its plane. Constant forces cancel those that the first relaxation left. Electrons were tried first, with frozen ions, and gave no value.", "program": "Our DFT code (PAW, 500 eV)", "known_error": "The permittivity was a median of 4% from measurements at room temperature, on 39 crystals, but four of the five measured above 30 came out 18 to 110% too high. The inverse capacitance failed its check, and in trials on about 40 stacks a thicker film, a tighter relaxation or an electrode's finer k-mesh moved it by up to 0.8 m²/F, but for one that then fell into another structure.", "moment_of_the_cell_bohr_magnetons": 77.2, "errors_from_the_lines_bend_and_any_leak_alone": {"permittivity": 0.1, "inverse_capacitance_m2_per_F": 0.03}, "static_permittivity": 28.4, "inverse_interface_capacitance_m2_per_F": -1.4, "added_oxide_thickness_A": -0.5}, "with_frozen_ions": {"method": "r²SCAN+rVV10, on 5×5 k-points with 0.15 eV of Gaussian smearing. A charged sheet over the film draws in 3×10¹² holes per cm², and the values come from a straight line through the potential's change in the film. The ions are frozen. Electrons were tried first, with frozen ions, and gave no value.", "program": "Our DFT code (PAW, 500 eV)", "known_error": "The permittivity was 5% too high on average, against 36 measured crystals. This inverse capacitance wasn't compared with measurements. A k-mesh twice as fine moved it by up to 0.3 m²/F on ten electrodes. VASP repeated it within 0.5 on five of the six stacks that had a value in both codes.", "moment_of_the_cell_bohr_magnetons": 77.2, "errors_from_the_lines_bend_and_any_leak_alone": {"permittivity": 0.007, "inverse_capacitance_m2_per_F": 0.07}, "electronic_permittivity": 4.09, "inverse_interface_capacitance_m2_per_F": -2.8, "added_oxide_thickness_A": -1.0}, "bulk_crystal": {"method": "The dielectric response of the film's bulk crystal in r²SCAN+rVV10, along the film's normal, at 0 K and in a fixed cell", "program": "our DFT code", "known_error": "Against measurements, the electronic value was 5% too high on average (41 crystals). The static one was a median of 5% off (43), but up to 60% too high where a mode is soft, and over three times too high in rutile.", "pressure_at_this_lattice_GPa": -0.3, "static_permittivity": 29.0, "electronic_permittivity": 4.09}, "structure": {"about": "As relaxed above. The first 70 atoms are the film's.", "cell_in_the_plane_A": [[5.761, 0.0], [0.0, 5.779]], "symbols": "Sr Sr O O O O Hf Hf O O Sr Sr O O O O Hf Hf O O Sr Sr O O O O Hf Hf O O Sr Sr O O O O Hf Hf O O Sr Sr O O O O Hf Hf O O Sr Sr O O O O Hf Hf O O Sr Sr O O O O Hf Hf O O Fe Fe Fe Fe Fe Fe Fe Fe Fe Fe Fe Fe Fe Fe Fe Fe Fe Fe Fe Fe Fe Fe Fe Fe Fe Fe Fe Fe", "positions_A": "2.99 0.20 42.73; 5.65 3.09 42.73; 3.23 2.74 42.89; 5.41 5.62 42.89; 1.17 1.72 41.11; 1.71 4.61 41.11; 0.01 0.01 40.89; 2.86 2.90 40.89; 4.58 4.07 40.61; 4.06 1.18 40.61; 2.90 5.61 38.79; 5.74 2.73 38.79; 2.50 2.97 38.81; 0.38 0.08 38.81; 4.12 1.24 37.06; 4.52 4.13 37.06; 2.88 2.88 36.78; 0.00 -0.01 36.78; 1.64 4.52 36.49; 1.24 1.63 36.49; 2.85 0.14 34.74; 0.03 3.03 34.74; 3.28 2.79 34.74; 5.36 5.68 34.74; 1.25 1.63 33.00; 1.63 4.52 33.00; 0.00 -0.01 32.70; 2.88 2.88 32.70; 4.51 4.13 32.40; 4.13 1.24 32.40; 2.91 5.62 30.67; 5.73 2.73 30.67; 2.47 2.97 30.67; 0.41 0.08 30.67; 4.13 1.25 28.94; 4.51 4.14 28.94; 2.88 2.88 28.63; 0.00 -0.01 28.63; 1.63 4.51 28.33; 1.25 1.62 28.33; 2.85 0.14 26.60; 0.03 3.03 26.60; 3.29 2.79 26.60; 5.35 5.68 26.60; 1.25 1.62 24.87; 1.63 4.51 24.87; 0.00 -0.01 24.57; 2.88 2.88 24.57; 4.51 4.13 24.26; 4.13 1.24 24.26; 2.91 5.61 22.52; 5.73 2.72 22.52; 2.48 2.97 22.53; 0.40 0.08 22.53; 4.11 1.22 20.75; 4.54 4.11 20.75; 2.86 2.87 20.50; 0.02 5.76 20.50; 1.68 4.56 20.22; 1.20 1.67 20.22; 2.89 0.07 18.40; 5.75 2.96 18.40; 3.20 2.84 18.46; 5.44 5.73 18.46; 1.43 1.47 16.64; 1.45 4.36 16.64; 0.00 0.01 16.44; 2.88 2.90 16.44; 4.33 4.33 16.34; 4.31 1.44 16.34; 1.44 1.46 6.00; 2.88 0.01 7.41; 1.44 1.46 8.82; 2.88 0.01 10.23; 1.44 1.46 11.64; 2.87 0.01 13.02; 1.44 1.46 14.48; 4.32 1.46 6.00; 5.76 0.01 7.41; 4.32 1.46 8.82; 5.76 0.01 10.23; 4.32 1.46 11.66; 5.79 0.01 13.11; 4.32 1.45 14.38; 1.44 4.35 6.00; 2.88 2.90 7.41; 1.44 4.35 8.82; 2.88 2.90 10.23; 1.44 4.35 11.64; 2.85 2.90 13.11; 1.44 4.35 14.48; 4.32 4.35 6.00; 5.76 2.90 7.41; 4.32 4.35 8.82; 5.76 2.90 10.23; 4.32 4.35 11.66; 5.77 2.90 13.02; 4.32 4.34 14.38"}, "run_times": ["structure search with the learned potential PET-MAD and D3 (98 atoms): 186 s on 16 vCPUs (AMD EPYC).", "r²SCAN+rVV10 relaxation of the stack in our DFT code (98 atoms): 911 s on 16 vCPUs (AMD EPYC).", "r²SCAN+rVV10 gating of the stack with frozen ions in our DFT code, 2 runs (98 atoms): 732 to 758 s each on 32 vCPUs (AMD EPYC).", "r²SCAN+rVV10 gating of the stack with relaxed ions in our DFT code (98 atoms): 4,087 s on 60 vCPUs (Intel Xeon).", "r²SCAN+rVV10 dielectric response of the bulk crystal in our DFT code (20 atoms): 150 s on 16 vCPUs (AMD EPYC)."]}